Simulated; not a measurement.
{"series": "AlH(CH3)Br*, on the clean faces of conductors", "what_changes": "the face", "about": "These values are gathered from the members' own records, and the series may have further members that aren't given here. A pair of members is compared in the methods that have both. The methods disagree on it if two put it in opposite orders, each by more than any stated margin, and it's otherwise too close to tell if one is within that margin. Signs are counted likewise. A percentage is null where the mean size is within the margin. Agreement between methods doesn't show that they're right.", "quantities": [{"quantity": "the energy of AlH(CH3)Br(g) → AlH(CH3)Br*, in eV", "methods_and_checks": ["Plane-wave PAW DFT. rev-vdW-DF2 made the structures and vibrations, from starts that learned potentials proposed, and r²SCAN+rVV10, optB88-vdW and RPBE are single points on those structures. optB88-vdW is close kin to rev-vdW-DF2, so their agreement shows little, and RPBE has no dispersion, so it binds large fragments too weakly. A star marks what is adsorbed. Each fragment is alone in its cell on a clean face, where a film that grows is crowded and rough. Energies are electronic, with no zero-point energy unless they say so. Against 9 binding energies of H, O and small molecules on Ru, Rh and Ir, derived from measurements, the mean absolute error was 0.33 eV (29% of the mean size) in rev-vdW-DF2, 0.49 (43%) in r²SCAN+rVV10, 0.33 (29%) in optB88-vdW and 0.29 (25%) in RPBE. In rev-vdW-DF2, all of them were too strong. RPBE's error is mostly that of NH₃ and two alkanes, which it binds too weakly or not at all. In rev-vdW-DF2, 7 differences between them of over 0.2 eV (0.61 on average) were 25% off, and 100% had the right sign. So rev-vdW-DF2 missed our pass mark (0.2 eV and 25%, with differences under 50% off and 85% right in sign). Trends between faces are barely tested. No measured case had a halogen, a precursor or a large ligand, or was on Mo or a compound. In all 26 whole reactions that were checked against tabulated enthalpies (of metal halides, carbonyls and RuO₄), all four methods put the way from the gaseous precursor to the film too far uphill, by a mean 1.6 to 1.9 eV a molecule (47% to 57% of the mean size). Their spread doesn't show this error, and how it's shared among the steps is unknown."], "members": [{"member": "Al₃Sc(111)", "note": "In DFT 3 of its 5 starts didn't stay whole, and the lowest of those became AlH(CH3)* + Br*, so this minimum may be a high and short-lived one, whose energy is no guide to how strongly the face binds it.", "rev-vdW-DF2": -1.8, "r²SCAN+rVV10": -1.95, "optB88-vdW": -1.78, "RPBE": -1.04}, {"member": "Al₃Ta(110)", "rev-vdW-DF2": -2.06, "r²SCAN+rVV10": -2.26, "optB88-vdW": -2.02, "RPBE": -1.36}, {"member": "Al₃Ti(110)", "rev-vdW-DF2": -1.84, "r²SCAN+rVV10": -2.02, "optB88-vdW": -1.81, "RPBE": -1.17}, {"member": "γ-TiAl(110)", "note": "In DFT 1 of its 5 starts didn't stay whole, and the lowest of those became AlH(CH3)* + Br*, so this minimum may be a high and short-lived one, whose energy is no guide to how strongly the face binds it.", "rev-vdW-DF2": -1.83, "r²SCAN+rVV10": -2.04, "optB88-vdW": -1.81, "RPBE": -1.21}], "agreement": {"margin": 0.05, "all methods but RPBE": {"on_each_member's_sign": {"agree": 4, "disagree": 0}, "on_each_pair's_order": {"agree": 3, "disagree": 0, "too_close_to_tell": 3}}, "all methods": {"on_each_member's_sign": {"agree": 4, "disagree": 0}, "on_each_pair's_order": {"agree": 3, "disagree": 0, "too_close_to_tell": 3}}, "r²SCAN+rVV10 against rev-vdW-DF2": {"on_each_member's_sign": {"agree": 4, "disagree": 0}, "on_each_pair's_order": {"agree": 3, "disagree": 0, "too_close_to_tell": 3}, "mean_difference": -0.185, "mean_absolute_difference_as_percent_of_the_mean_size": 9.8, "mean_absolute_difference_in_changes_between_members_as_percent_of_their_mean_size": 25.3}, "optB88-vdW against rev-vdW-DF2": {"on_each_member's_sign": {"agree": 4, "disagree": 0}, "on_each_pair's_order": {"agree": 3, "disagree": 0, "too_close_to_tell": 3}, "mean_difference": 0.0275, "mean_absolute_difference_as_percent_of_the_mean_size": 1.5, "mean_absolute_difference_in_changes_between_members_as_percent_of_their_mean_size": 8.9}, "RPBE against rev-vdW-DF2": {"on_each_member's_sign": {"agree": 4, "disagree": 0}, "on_each_pair's_order": {"agree": 3, "disagree": 0, "too_close_to_tell": 3}, "mean_difference": 0.688, "mean_absolute_difference_as_percent_of_the_mean_size": 36.5, "mean_absolute_difference_in_changes_between_members_as_percent_of_their_mean_size": 57.0}}}]}